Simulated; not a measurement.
{"formula": "Ba3Cu4Si4", "space_group": "C2/m", "property": "relaxed structure and formation energy", "method": {"name": "r²SCAN", "program": "dft", "known_error": "On alloys and other crystals with few anions or none in our tests, it missed measured formation enthalpies by 0.05 eV per atom and volumes by 1.5% on average. Its competing phases and elements may have used any of our builds. Put on one zero, their energies agreed within 0.13 meV per atom in nine of ten, but about one magnetic run in fifty ended in another state."}, "notes": ["A learned potential took the relaxation's first steps, and DFT finished it. No distortion of lower symmetry was looked for, except any that an order of spins or orbitals brings, so the crystal may be unstable against one.", "The hull is built from a list of measured and predicted phases of these elements, in the same method. Most of those were relaxed by a learned potential and then loosely by DFT, which in a few left the potential's cell as it was.", "In our tests the cohesive energies of 22 transition metals missed by 0.4 eV per atom on average, and a compound carries its elements' errors in proportion.", "The states at the Fermi level are averaged over about 0.1 eV.", "A label such as Ba1 counts that element's sites, in the structure's order.", "The formation energy is relative to bcc Ba, fcc Cu and diamond Si.", "Our list of phases has no other structure of this formula, so none was compared."], "structure": {"cell": {"a": 24.705, "b": 4.253, "c": 4.752, "beta": 100.56}, "sites": [["Ba", "2a", 0, 0, 0], ["Ba", "4i", 0.3499, 0, 0.8603], ["Cu", "4i", 0.0993, 0, 0.6005], ["Cu", "4i", 0.2529, 0, 0.3161], ["Si", "4i", 0.2017, 0, 0.7159], ["Si", "4i", 0.4509, 0, 0.4542]], "relaxed_in": "r²SCAN", "before_relaxation": {"source": "a calculated one from the Alexandria database", "space_group": "C2/m", "cell": {"a": 24.963, "b": 4.307, "c": 4.692, "beta": 100.77}, "sites": [["Ba", "2a", 0, 0, 0], ["Ba", "4i", 0.3503, 0, 0.8537], ["Cu", "4i", 0.0995, 0, 0.6034], ["Cu", "4i", 0.2512, 0, 0.292], ["Si", "4i", 0.2026, 0, 0.7215], ["Si", "4i", 0.451, 0, 0.4528]]}}, "values": {"formation_energy_eV_per_atom": -0.274, "energy_above_hull_meV_per_atom": 105, "cohesive_energy_eV_per_atom": 3.94, "band_gap_eV": 0.0, "states_at_fermi_level_per_eV_per_atom": 0.56, "unenhanced_sommerfeld_coefficient_mJ_per_K2_per_mol_of_atoms": 1.31, "density_g_per_cm3": 5.27, "volume_Å3_per_atom": 22.31, "magnetic_order": "none", "dimensions_of_bonding": 3, "is_polar": false, "nearest_neighbours_Å": {"Si–Si": 2.38, "Cu–Si": 2.42, "Ba–Cu": 3.19}, "neighbours": {"Ba1": "4 Cu (2 at 3.37 and 2 at 3.41 Å) and 8 Si (4 at 3.40 and 4 at 3.41 Å)", "Ba2": "8 Cu at 3.19 to 3.51 Å and 7 Si at 3.34 to 3.60 Å", "Cu1": "3 Si (2 at 2.45 and 1 at 2.49 Å) and 6 Ba at 3.37 to 3.45 Å", "Cu2": "4 Si (2 at 2.42, 1 at 2.47 and 1 at 2.90 Å), 2 Cu at 2.77 Å and 4 Ba (1 at 3.19, 2 at 3.30 and 1 at 3.51 Å)", "Si1": "5 Cu (4 at 2.42 to 2.49 and 1 at 2.90 Å) and 5 Ba (2 at 3.34, 2 at 3.52 and 1 at 3.60 Å)", "Si2": "1 Si at 2.38 Å, 2 Cu at 2.45 Å and 6 Ba (2 at 3.40, 3 at 3.41 and 1 at 3.42 Å)"}, "lowest_mixture_of_other_formulas": [{"formula": "Ba2CuSi3", "space_group": "Fddd", "share_of_atoms": 0.545, "formation_energy_eV_per_atom": -0.499, "structure_is_by_analogy": true}, {"formula": "BaCu2Si", "space_group": "P6_3/mmc", "share_of_atoms": 0.364, "formation_energy_eV_per_atom": -0.295, "structure_is_from": "Alexandria"}, {"formula": "Cu", "share_of_atoms": 0.091}], "energy_above_that_mixture_meV_per_atom": 105}, "notes_on_the_results": {"notes": ["No lower state came from starting with parallel or opposed spins."]}, "run_times": {"relaxation_and_ground_state": ["The learned potential PET-MAD, first guess at the structure, which DFT may not use (11 atoms): 10 s on 4 vCPUs (AMD EPYC).", "r²SCAN single point, 3 runs (11 atoms): from 8 s (160 k-points, light settings) to 31 s (49 k-points, spin-polarised) on 4 vCPUs, summing to 63 s.", "r²SCAN single point, 10 runs: from 7 s (11 atoms, 128 k-points, spin-polarised, light settings) to 24 s (22 atoms, 64 k-points, spin-polarised, light settings) on 16 vCPUs, summing to 2.6 min.", "r²SCAN relaxation, 2 runs (11 atoms, 7 steps): 13 s (160 k-points) and 20 s (392 k-points) on 16 vCPUs (AMD EPYC).", "r²SCAN single point with band energies (11 atoms, 192 k-points, bands at 256 k-points): 13 s on 16 vCPUs (AMD EPYC).", "Together these used 58 vCPU-minutes."]}}